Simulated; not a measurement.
{"series": "Core levels after adsorption of oxidants on bare monoclinic HfO₂(-111)", "what_changes": "the oxidant", "about": "These values are gathered from the members' own records, and the series may have further members that aren't given here. A pair of members is compared in the methods that have both. The methods disagree on it if two put it in opposite orders, each by more than any stated margin, and it's otherwise too close to tell if one is within that margin. Signs are counted likewise. A percentage is null where the mean size is within the margin. Agreement between methods doesn't show that they're right.", "quantities": [{"quantity": "O 1s binding energy from the clean face's vacuum level, in eV", "methods_and_checks": ["Plane-wave PAW DFT in VASP 6.6.1, as the difference of total energies with and without a core hole, corrected on a surface for the hole's periodic images. Each functional takes the same structure, which r²SCAN+rVV10 in our DFT code relaxed, mostly from a learned potential's proposal. Each element's binding energies are tied to one measured line, so the functionals' agreement on their size shows little, and it's their changes between members that test them. The runs have a frozen core, and on our test molecules r²SCAN's 2p shifts of Al, Si, P and S were on average 6 to 7% larger than all-electron PySCF's, by up to 0.6 eV, and some metals' were off by as large a share or more. A small shift whose initial- and final-state parts nearly cancel can be off by a larger one. A member with unlike atoms of an element gives the sort that its note names. Unless the quantity names an element, that atom can be of another element from one member to the next, as the one that binds comes first. Outside metals each face has its own zero, its vacuum level, so a change of binding energy between faces includes that of their potentials, and spectra wouldn't show it as it stands. Members can differ in their site and coverage, and their own records have the known errors."], "members": [{"member": "H2O", "note": "1s of O in H2O, bonded to 2 H, and to Hf of the surface; its sort is unchecked against measurements", "r²SCAN": 538.21, "HSE06": 538.2, "PBEsol": 538.17}, {"member": "H2O2", "note": "1s of O in H2O2, bonded to H and O, and to Hf of the surface; its own record has a doubt; its sort is unchecked against measurements. Its energy was slow to settle, probably as electrons drifted into a level that the hole pulls down, so every functional's value may include some or all of that transfer.", "r²SCAN": 538.3, "HSE06": 538.34, "PBEsol": 538.38}, {"member": "N2O", "note": "1s of O in N2O, bonded to N, and to Hf of the surface; its own record has a doubt; its sort is unchecked against measurements. Its energy was slow to settle, probably as electrons drifted into a level that the hole pulls down, so every functional's value may include some or all of that transfer.", "HSE06": 541.11, "PBEsol": 541.05}, {"member": "CO2", "note": "1s of O in CO2, bonded to C, and to Hf of the surface; its sort is unchecked against measurements", "r²SCAN": 536.73, "HSE06": 536.73, "PBEsol": 536.78}]}, {"quantity": "shift of the named atom's line from the free molecule's, in eV", "methods_and_checks": ["Plane-wave PAW DFT in VASP 6.6.1, as the difference of total energies with and without a core hole, corrected on a surface for the hole's periodic images. Each functional takes the same structure, which r²SCAN+rVV10 in our DFT code relaxed, mostly from a learned potential's proposal. Each element's binding energies are tied to one measured line, so the functionals' agreement on their size shows little, and it's their changes between members that test them. The runs have a frozen core, and on our test molecules r²SCAN's 2p shifts of Al, Si, P and S were on average 6 to 7% larger than all-electron PySCF's, by up to 0.6 eV, and some metals' were off by as large a share or more. A small shift whose initial- and final-state parts nearly cancel can be off by a larger one. A member with unlike atoms of an element gives the sort that its note names. Unless the quantity names an element, that atom can be of another element from one member to the next, as the one that binds comes first. Outside metals each face has its own zero, its vacuum level, so a change of binding energy between faces includes that of their potentials, and spectra wouldn't show it as it stands. Members can differ in their site and coverage, and their own records have the known errors."], "members": [{"member": "H2O", "note": "1s of O in H2O, bonded to 2 H, and to Hf of the surface; counted from free H2O's O bonded to 2 H; its sort is unchecked against measurements", "r²SCAN": -1.69, "HSE06": -1.7, "PBEsol": -1.73}, {"member": "H2O2", "note": "1s of O in H2O2, bonded to H and O, and to Hf of the surface; counted from free H2O2's O bonded to H and O; its own record has a doubt; its sort is unchecked against measurements. Its energy was slow to settle, probably as electrons drifted into a level that the hole pulls down, so every functional's value may include some or all of that transfer.", "r²SCAN": -2.57, "HSE06": -2.55, "PBEsol": -2.59}, {"member": "N2O", "note": "1s of O in N2O, bonded to N, and to Hf of the surface; counted from free N2O's O bonded to N; its own record has a doubt; its sort is unchecked against measurements. Its energy was slow to settle, probably as electrons drifted into a level that the hole pulls down, so every functional's value may include some or all of that transfer.", "HSE06": -0.57, "PBEsol": -0.77}, {"member": "CO2", "note": "1s of O in CO2, bonded to C, and to Hf of the surface; counted from free CO2's O bonded to C; its sort is unchecked against measurements", "r²SCAN": -4.72, "HSE06": -4.69, "PBEsol": -4.64}]}, {"quantity": "shift from the substrate's own line, of a surface atom that the species has changed, in eV", "methods_and_checks": ["Plane-wave PAW DFT in VASP 6.6.1, as the difference of total energies with and without a core hole, corrected on a surface for the hole's periodic images. Each functional takes the same structure, which r²SCAN+rVV10 in our DFT code relaxed, mostly from a learned potential's proposal. Each element's binding energies are tied to one measured line, so the functionals' agreement on their size shows little, and it's their changes between members that test them. The runs have a frozen core, and on our test molecules r²SCAN's 2p shifts of Al, Si, P and S were on average 6 to 7% larger than all-electron PySCF's, by up to 0.6 eV, and some metals' were off by as large a share or more. A small shift whose initial- and final-state parts nearly cancel can be off by a larger one. A member with unlike atoms of an element gives the sort that its note names. Unless the quantity names an element, that atom can be of another element from one member to the next, as the one that binds comes first. Outside metals each face has its own zero, its vacuum level, so a change of binding energy between faces includes that of their potentials, and spectra wouldn't show it as it stands. Members can differ in their site and coverage, and their own records have the known errors."], "members": [{"member": "H2O", "note": "4f7/2 of surface Hf bonded to 6 O, and to O of the species; its sort is unchecked against measurements", "r²SCAN": 0.09, "HSE06": 0.11, "PBEsol": 0.08}, {"member": "H2O2", "note": "4f7/2 of surface Hf bonded to 6 O, and to O of the species; its sort is unchecked against measurements", "r²SCAN": 0.02, "HSE06": 0.06, "PBEsol": 0.0}, {"member": "N2O", "note": "4f7/2 of surface Hf bonded to 6 O, and to O of the species; its sort is unchecked against measurements", "r²SCAN": 0.31, "HSE06": 0.33, "PBEsol": 0.3}, {"member": "CO2", "note": "4f7/2 of surface Hf bonded to 6 O, and to O of the species; its sort is unchecked against measurements", "r²SCAN": 0.12, "HSE06": 0.14, "PBEsol": 0.11}], "agreement": {"margin": 0.1, "all methods": {"on_each_member's_sign": {"agree": 2, "disagree": 0, "too_close_to_tell": 2}, "on_each_pair's_order": {"agree": 3, "disagree": 0, "too_close_to_tell": 3}}, "HSE06 against r²SCAN": {"on_each_member's_sign": {"agree": 2, "disagree": 0, "too_close_to_tell": 2}, "on_each_pair's_order": {"agree": 3, "disagree": 0, "too_close_to_tell": 3}, "mean_difference": 0.025, "mean_absolute_difference_as_percent_of_the_mean_size": 18.5, "mean_absolute_difference_in_changes_between_members_as_percent_of_their_mean_size": 6.7}, "PBEsol against r²SCAN": {"on_each_member's_sign": {"agree": 2, "disagree": 0, "too_close_to_tell": 2}, "on_each_pair's_order": {"agree": 3, "disagree": 0, "too_close_to_tell": 3}, "mean_difference": -0.0125, "mean_absolute_difference_as_percent_of_the_mean_size": 9.3, "mean_absolute_difference_in_changes_between_members_as_percent_of_their_mean_size": 3.3}}}]}